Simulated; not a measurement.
{"formula": "RhH", "space_group": "Fm-3m", "property": "plasma frequency and Fermi velocity", "method": {"name": "r²SCAN", "program": "The DFT code and BoltzTraP2 26.3.1", "known_error": "In our tests on 28 metals, its plasma frequencies missed the measured ones by 13% in the median and were mostly too high, most of all in the magnets Fe and FeSn, at 1.7 and 2.6 times the measured."}, "notes": ["BoltzTraP2 interpolated the bands from 364 irreducible k-points. The sums over the Fermi surface are at 300 K, without spin–orbit coupling. The plasma frequency is Drude's, unscreened. All electrons are taken to have one mean free path λ, which isn't calculated. Correlations that make electrons heavier are left out.", "These are the figures of the magnetic order that is given, and can change much with that order.", "The remaining notes are on the crystal's structure and ground state.", "r²SCAN can give a metal moments that are too large, or that the real one lacks, and can choose the wrong order."], "caution": "The crystal's structure or ground state is in some doubt; see the notes after the results.", "structure": {"cell": {"a": 4.02}, "sites": [["Rh", "4a", 0, 0, 0], ["H", "4b", 0.5, 0.5, 0.5]], "relaxed_in": "r²SCAN", "starting_structure": "a calculated one from the Materials Project"}, "values": {"plasma_frequency_eV": 7.26, "rms_fermi_velocity_1e5_m_per_s": 5.82, "resistivity_times_mean_free_path_1e-16_ohm_m2": 5.67, "spin_polarisation_of_current_percent": -17}, "ground_state": {"method": "r²SCAN", "program": "dft", "energy_above_hull_meV_per_atom": 73, "magnetic_order": "ferromagnetic"}, "notes_on_the_results": {"notes": ["The mean plasma frequency is 4.67 eV for the majority spin and 5.56 eV for the minority spin, which add in squares. In these sums the two spins have 0.13 and 0.36 states per eV and atom, with root-mean-square velocities of 7.33 and 5.18 × 10⁵ m/s. With one relaxation time, the current's spin polarisation is 17%, in favour of the minority spin.", "The remaining notes are on the crystal's structure and ground state.", "The ground state leaves out spin–orbit coupling, which is strong on Rh, and can change or remove the moments, and with them the order and any gap."]}, "run_times": {"this_property": ["r²SCAN single point with band energies, 3 runs (2 atoms, 23×23×23 k-mesh, spin-polarised): from 8 s (bands at 145 k-points) to 10 s (bands at 320 k-points) on 4 vCPUs (AMD EPYC), summing to 27 s.", "BoltzTraP2, band interpolation and Boltzmann transport, 2 runs (2 atoms, 8 bands): 18 s (145 irreducible k-points) and 24 s (364 irreducible k-points) on 4 vCPUs (AMD EPYC).", "Together these used 4.6 vCPU-minutes."]}}